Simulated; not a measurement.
{"formula": "GdCo5", "space_group": "P6/mmm", "property": "magnetic moments under pressure", "method": {"name": "r²SCAN, from cells of slightly less and more volume with the shape and atoms relaxed, at 0 K", "program": "dft", "known_error": "In our tests of r²SCAN on three strongly magnetic metals, the net moment's fall with pressure was within 12% of the measured one in two of them, but three times too small in YFe₂, and in 29 crystals whose d ln m/d ln V was 1 or more, another meta-GGA found no magnetic order in half, and typically differed by a factor of two in the rest."}, "notes": ["The remaining notes are on the crystal's structure and ground state.", "r²SCAN puts the magnetic metals Cr, Fe and Co too low in energy beside many of their compounds, so one that has been made can seem unstable, most of all where that element is among its competing phases.", "r²SCAN can give a metal moments that are too large, or that the real one lacks, and can choose the wrong order."], "caution": "Some of these results are doubtful; see the notes after them.", "structure": {"cell": {"a": 4.96, "c": 3.904}, "sites": [["Gd", "1a", 0, 0, 0], ["Co", "2c", "1/3", "2/3", 0], ["Co", "3g", 0.5, 0, 0.5]], "relaxed_in": "r²SCAN", "starting_structure": "a measured one from the Crystallography Open Database"}, "values": {"log_moment_slope_with_log_volume": 0.37, "hydrostatic_bulk_modulus_GPa": 143}, "ground_state": {"method": "r²SCAN", "program": "dft", "energy_above_hull_meV_per_atom": 7, "magnetic_order": "ferrimagnetic"}, "notes_on_the_results": {"notes": ["With 2% less and more volume (steps of 0.02 in ln V), and the shape and atoms relaxed, in the same magnetic order, the pressure changes by +3.01 and −2.71 GPa, which is a bulk modulus of 143 GPa. Each 1% of volume changes a by 0.42% and c by 0.16%.", "The integral of the spin density's size, which is 2.99 μB per atom, changes by −0.75% when squeezed and by +0.73% when stretched, so d ln m/d ln V is 0.37. The net moment changes by −0.084 and +0.091 μB per formula unit.", "Its elastic constants didn't settle whether the structure is mechanically stable, and these results are for it with its symmetry kept.", "The remaining notes are on the crystal's structure and ground state.", "Learned potentials relaxed some other structures of this formula and put them higher, and DFT didn't calculate them, so one may still be lower."]}, "run_times": {"this_property": ["r²SCAN relaxation in a fixed cell, 7 runs (6 atoms, 1,300 k-points, spin-polarised, 1 step): 23 to 40 s each on 16 vCPUs (AMD EPYC), summing to 3.5 min."]}}